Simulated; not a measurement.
{"step": "CH2CHCH2* → CH2CHCH* + H*", "face": "CoSi₂(110)", "about": "Part of a network of reactions for the thermal atomic layer deposition of CoSi2 on itself. The slab was cut from the crystal at rev-vdW-DF2's lattice (a = 5.349 Å), and is 7.6 Å thick, with its lowest 60% of atoms held and Co and Si outermost. In rev-vdW-DF2 its surface energy is 16% above that of the lowest face that was tried, (111), at chemical potentials midway between those of the film's equilibria with its two neighbouring solids. In rev-vdW-DF2's tests of this slab with Cl, CO and an adatom, a finer k-mesh than the energies' moved an energy of adsorption by up to 0.03 eV (1.8%), a wider cell (where the site was the same) by 0.02 eV (1.3%), and more held layers by 0.03 eV (1.8%), where the percentages are of those energies' mean size.", "method": "Plane-wave PAW DFT in our DFT code. rev-vdW-DF2 made the structures and vibrations, from starts that learned potentials proposed, and r²SCAN+rVV10, optB88-vdW and RPBE are single points on those structures. optB88-vdW is close kin to rev-vdW-DF2, so their agreement shows little, and RPBE has no dispersion, so it binds large fragments too weakly. A star marks what is adsorbed. Each fragment is alone in its cell on a clean face, where a film that grows is crowded and rough. Energies are electronic, with no zero-point energy unless they say so. The slab is Co30Si60, with its lowest 54 atoms held, in a cell of 1.21 nm² by 22.5 Å, with a dipole correction. Its k-mesh is 2×2 shifted for structures and 3×3 shifted for energies, which are extrapolated from a Gaussian smearing of 0.2 eV. Each energy had a search for lower electronic states. rev-vdW-DF2's also tested for a magnet, and the other methods have spin only where it found one. Wavenumbers are with the slab held still, so by the reduced mass the stretch of a bond to one of its atoms is too low, by up to about half where that atom is much the lighter. Reactants and products are each at their lowest found, and apart, from runs that aren't among those timed here. Atoms count as bonded within 1.22 times the sum of their covalent radii plus 0.1 Å, and hollows of different stacking aren't told apart.", "search": "The learned potential PET-MAD began 18 scans and 40 guesses with the bonds half made, and refined the lowest, which it also tried at 24 other places. Another learned potential climbed from 32 copies of the lowest tops. DFT tried 2 of the lowest paths, and a lower one may exist. Moves between sites and conformers are taken to be faster than the step. One calculator jumped between all these structures, which is the likely cause of any warning on its trajectory's energy.", "known_errors": ["Against 15 barriers of small molecules on Ru, Rh, Ir and NiAl, derived from measurements (three are those of functionals that match molecular beams, one of them RPBE), the mean absolute error was 0.41 eV (46% of the mean size) in rev-vdW-DF2, 0.50 (55%) in r²SCAN+rVV10, 0.35 (39%) in optB88-vdW and 0.16 (18%) in RPBE. On average rev-vdW-DF2 put the 7 from the gas 0.56 eV (77%) too low, the 5 splittings on the surface 0.29 eV (31%) too low and the 3 recombinations 0.28 eV (22%) too high. In rev-vdW-DF2, 29 differences between them of over 0.2 eV (0.87 on average) were 58% off, and 86% had the right sign. So rev-vdW-DF2 missed our pass mark (0.2 eV and 25%, with differences under 50% off and 85% right in sign). RPBE met it. Trends between faces are barely tested. No measured case had a halogen, a precursor or a large ligand, or was on Mo or a silicide.", "A random 162 steps were searched again on PET-MAD alone, about three times as hard and from another seed. In rev-vdW-DF2 its top was over 0.1 eV lower (about 14% of a typical barrier) in 24, and that much higher in 11. Only 10 of the lower ones were converged saddles that lead to the products, and those were at most 0.5 eV lower.", "As a test of the program alone, VASP made r²SCAN+rVV10 single points on the same structures for 1099 steps of smaller fragments without spin. Its barriers differed from our DFT code's by a mean 0.004 eV (0.6% of their mean size), and by at most 0.03."], "outcome": "The top is a saddle that was converged on DFT's forces, with a negative curvature along its mode. DFT relaxations from its two sides gave the structures before and after it. Those could stop at 0.05 eV/Å, so either may be a shelf and no true minimum.", "top_above_the_reactants_eV": {"rev-vdW-DF2": 0.66, "r²SCAN+rVV10": 0.62, "optB88-vdW": 0.7, "RPBE": 0.73, "range": "0.11 eV, 16% of their mean size (0.08 eV without RPBE)"}, "reaction_energy_eV": {"rev-vdW-DF2": -0.18, "r²SCAN+rVV10": -0.31, "optB88-vdW": -0.17, "RPBE": -0.08, "range": "0.23 eV, 124% of their mean size (0.14 eV without RPBE)", "signs": "agree"}, "rates": {"about": "By transition-state theory, at kT/h over the highest in free energy of the top and the two sides, with no tunnelling, diffusion or count of equivalent paths. Where two fragments meet, a constant is per site, and is to be multiplied by both coverages. The adsorbate's atoms vibrate harmonically on a rigid slab, with imaginary modes and those under 50 cm⁻¹ raised to that, which understates the entropy of what is loosely bound.", "°C": [200, 300, 400], "forward": {"rev-vdW-DF2_zero_point_change_to_the_top_eV": -0.09, "rev-vdW-DF2_prefactor_over_the_top_at_300_°C_per_s": "2.7e+12", "log10_rate_constant_per_s": {"rev-vdW-DF2": [6.3, 7.4, 8.2], "r²SCAN+rVV10": [6.8, 7.8, 8.5], "optB88-vdW": [5.9, 7.0, 7.9], "RPBE": [5.6, 6.8, 7.7], "range": [1.2, 1.0, 0.8], "range_without_RPBE": [0.9, 0.8, 0.6]}}, "backward": {"rev-vdW-DF2_zero_point_change_to_the_top_eV": 0.02, "rev-vdW-DF2_prefactor_over_the_top_at_300_°C_per_s": "7.1e+12", "log10_rate_constant_per_s": {"rev-vdW-DF2": [3.7, 5.3, 6.4], "r²SCAN+rVV10": [2.8, 4.6, 5.8], "optB88-vdW": [3.3, 5.0, 6.2], "RPBE": [4.0, 5.6, 6.7], "range": [1.2, 1.0, 0.9], "range_without_RPBE": [0.9, 0.7, 0.6]}}}, "in_rev-vdW-DF2": {"apart": {"CH2CHCH2*": "C to 1 Co and 1 Si; C to 1 Co; C to 1 Si", "CH2CHCH*": "C to 1 Co and 1 Si; C to 1 Co; C to 1 Si", "H*": "H to 1 Co and 1 Si"}, "along_the_path": {"before": {"eV_against_the_top_on_the_structures_mesh": -0.65, "parting_C6–H7_Å": 1.09, "bonded": "C to 1 Si; C to 1 Co (×2)"}, "top": {"eV_against_the_top_on_the_structures_mesh": 0.0, "parting_C6–H7_Å": 1.18, "bonded": "C to 1 Si; C to 1 Co; C to 1 Co and 1 Si; H to 1 Co"}, "after": {"eV_against_the_top_on_the_structures_mesh": -0.37, "parting_C6–H7_Å": 2.21, "bonded": "C to 1 Si; C to 1 Co; C to 1 Co and 1 Si; H to 1 Co and 1 Si"}}, "at_the_top": {"bonds_to_the_slab_Å": {"C1–Si(s)": [1.93], "C4–Co(s)": [2.03], "C6–Si(s)": [1.94], "C6–Co(s)": [2.1], "H7–Co(s)": [1.83]}, "own_bonds_Å": {"C1–H2": 1.1, "C1–H3": 1.1, "C1–C4": 1.5, "C4–H5": 1.1, "C4–C6": 1.49, "C6–H7": 1.18, "C6–H8": 1.1}, "bader_charge_e": -1.28, "bader_charges_e": {"C1": -0.6, "H2": 0.02, "H3": 0.02, "C4": -0.12, "H5": 0.04, "C6": -0.74, "H7": 0.01, "H8": 0.09}, "work_function_eV": {"clean": 5.09, "with_it": 4.56}, "d_band_centre_of_the_bonded_atoms_when_clean_eV": -1.17, "largest_move_of_a_slab_atom_Å": 0.39, "wavenumbers_cm-1": "256i 161 195 311 414 497 551 572 722 761 851 927 1010 1065 1112 1127 1292 1372 1380 2144 2911 2937 2983 2994", "structure_Å": "C1 0.00 0.00 1.85; H2 0.18 -0.89 2.48; H3 0.76 0.76 2.09; C4 -1.38 0.59 1.95; H5 -1.52 1.35 2.72; C6 -2.61 -0.19 1.61; H7 -3.40 0.62 1.27; H8 -3.22 -0.58 2.44; Si(s) -0.02 -0.46 -0.02; Co(s) -2.08 1.24 0.16; Si(s) -2.40 -1.29 0.02"}}, "run_times": ["a search for a fragment's poses with the learned potential PET-MAD (98 atoms): 628 s on 16 vCPUs (AMD EPYC).", "a search for a step's saddles with the learned potential PET-MAD (98 atoms): 1,536 s on 16 vCPUs (AMD EPYC).", "rev-vdW-DF2 search for a saddle and its ends in our DFT code, with the learned potential PET-MAD choosing the steps (98 atoms): 815 s on 16 vCPUs (AMD EPYC).", "rev-vdW-DF2 relaxation of a slab in our DFT code (90 atoms): 25 s on 16 vCPUs (AMD EPYC).", "rev-vdW-DF2 single point on a slab in our DFT code, with a search for lower electronic states, 3 runs (90 to 98 atoms): 28 to 495 s each on 16 vCPUs (AMD EPYC, Intel Xeon).", "r²SCAN+rVV10 single point on a slab in our DFT code, with a search for lower electronic states, 2 runs (90 to 98 atoms): 144 to 234 s each on 16 vCPUs (AMD EPYC, Intel Xeon).", "optB88-vdW single point on a slab in our DFT code, with a search for lower electronic states, 2 runs (90 to 98 atoms): 46 to 64 s each on 16 vCPUs (AMD EPYC, Intel Xeon).", "RPBE single point on a slab in our DFT code, with a search for lower electronic states, 2 runs (90 to 98 atoms): 50 to 125 s each on 16 vCPUs (Intel Xeon).", "searches for saddles and their ends with a learned potential, and not DFT (98 atoms): 25 s on one shared H100.", "rev-vdW-DF2 force constants of an adsorbate by finite differences in our DFT code, 2 runs (98 atoms): 479 to 702 s each on 16 vCPUs (Intel Xeon)."]}